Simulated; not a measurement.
{"formula": "Fe5Pd6Au", "space_group": "Immm", "property": "Bader charges", "method": {"name": "r²SCAN, with Bader's analysis of the density", "program": "our DFT code", "known_error": "In our tests on over 100 crystals, our DFT code's and VASP's mean charges of an element differed by 0.01 e in the median, and by about 0.3 e at most, in perchlorates, where our DFT code's match a calculation with all the electrons."}, "notes": ["Sites are numbered by element in the order of the structure's list, and are given only where an element's atoms differ by 0.05 e or more.", "A Bader charge is not an oxidation state: in a salt it's usually smaller, and in an alloy it also counts how the atoms share the space.", "Our own script averages the atoms' charges, and gives any maximum of the density on a bond between two like atoms of a non-metal or metalloid to those atoms.", "Electrons between the atoms, as in an electride, count as an atom's unless the density has a maximum there.", "The values leave out spin–orbit coupling.", "The remaining notes are on the crystal's structure and ground state.", "r²SCAN puts the magnetic metals Cr, Fe and Co too low in energy beside many of their compounds, so one that has been made can seem unstable, most of all where that element is among its competing phases.", "r²SCAN can give a metal moments that are too large, or that the real one lacks, and can choose the wrong order."], "values": {"mean_charges_e": {"Fe": 0.65, "Pd": -0.46, "Au": -0.48}, "charges_of_unlike_sites_e": {"Fe1": 0.67, "Fe2": 0.7, "Fe3": 0.59, "Pd1": -0.42, "Pd2": -0.48}, "mean_basin_volumes_Å3": {"Fe": 11.0, "Pd": 16.1, "Au": 18.1}}, "structure": {"cell": {"a": 3.863, "b": 7.525, "c": 11.703}, "sites": [["Fe", "2a", 0, 0, 0], ["Fe", "4i", 0, 0, 0.3293], ["Fe", "4j", 0.5, 0, 0.1731], ["Pd", "4h", 0, 0.2679, 0.5], ["Pd", "8l", 0, 0.243, 0.1684], ["Au", "2d", 0.5, 0, 0.5]], "relaxed_in": "r²SCAN", "starting_structure": "a calculated one from the Alexandria database"}, "ground_state": {"method": "r²SCAN", "program": "our DFT code", "energy_above_hull_meV_per_atom": 17, "magnetic_order": "ferromagnetic"}, "run_times": {"this_property": ["Our DFT code, r²SCAN single point with Bader charges (12 atoms, 540 k-points, spin-polarised): 47 s on 16 vCPUs (AMD EPYC)."]}}